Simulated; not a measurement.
{"formula": "Cs3RbRe2O8", "space_group": "C2/m", "property": "relaxed structure and formation energy", "method": {"name": "r²SCAN", "program": "dft", "known_error": "On oxides and halides in our tests, it missed measured formation enthalpies by 0.07 eV per atom and volumes by 1% on average. Its competing phases and elements may have used any of our builds. Put on one zero, their energies agreed within 0.13 meV per atom in nine of ten, but about one magnetic run in fifty ended in another state."}, "notes": ["A learned potential took the relaxation's first steps, and DFT finished it. No distortion of lower symmetry was looked for, except any that an order of spins or orbitals brings, so the crystal may be unstable against one.", "The values with spin–orbit coupling rest on a further run, with no atom moved and the spins started along c. All the others leave it out.", "The hull is built from a list of measured and predicted phases of these elements, in the same method. Most of those were relaxed by a learned potential and then loosely by DFT, which in a few left the potential's cell as it was.", "In our tests the cohesive energies of 22 transition metals missed by 0.4 eV per atom on average, and a compound carries its elements' errors in proportion.", "A label such as Cs1 counts that element's sites, in the structure's order.", "The formation energy is relative to bcc Cs, bcc Rb, hcp Re and O₂ molecules.", "Our list of phases has no other structure of this formula, so none was compared.", "r²SCAN can choose the wrong magnetic order, or give one to a crystal that really has none."], "caution": "Some of these results are doubtful; see the notes after them.", "values": {"formation_energy_eV_per_atom": -1.927, "energy_above_hull_meV_per_atom": 30, "cohesive_energy_eV_per_atom": 4.83, "band_gap_eV": 1.09, "gap_is_direct": true, "least_direct_gap_eV": 1.09, "density_g_per_cm3": 5.16, "volume_Å3_per_atom": 22.65, "magnetic_order": "antiferromagnetic", "kind_of_order_is_decided_in_this_method": true, "net_moment_μB_per_formula_unit": 0.0, "formation_energy_with_spin_orbit_eV_per_atom": -1.918, "band_gap_with_spin_orbit_eV": 1.08, "dimensions_of_bonding": 3, "is_polar": false, "nearest_neighbours_Å": {"Re–O": 1.76, "Rb–O": 2.81, "Cs–O": 2.87}, "neighbours": {"Cs1": "12 O at 3.18 to 3.95 Å", "Cs2": "10 O at 2.87 to 3.79 Å [1 more O at 4.47 Å]", "Rb": "6 O (4 at 2.81 and 2 at 2.82 Å) [RbO₆ octahedron, angles 76 to 104°]", "Re": "4 O (1 at 1.76, 2 at 1.78 and 1 at 1.79 Å) [ReO₄ tetrahedron, angles 102 to 124°]", "O1 and O3": "1 Re at 1.78 to 1.79 Å, 1 Rb at 2.81 to 2.82 Å and 4 Cs at 3.17 to 3.79 Å", "O2": "1 Re at 1.76 Å and 4 Cs (1 at 2.87, 2 at 3.70 and 1 at 3.95 Å)"}, "shortest_distances_of_other_pairs_Å": {"Cs–Re": 3.88, "Cs–Rb": 3.99}, "lowest_mixture_of_other_formulas": [{"formula": "Cs3ReO5", "space_group": "Cmcm", "share_of_atoms": 0.574, "formation_energy_eV_per_atom": -1.981, "structure_is_by_analogy": true}, {"formula": "Rb4Re2O9", "space_group": "C2/c", "share_of_atoms": 0.268, "formation_energy_eV_per_atom": -2.002, "structure_is_by_analogy": true}, {"formula": "CsReO4", "space_group": "Pnma", "share_of_atoms": 0.138, "formation_energy_eV_per_atom": -2.056, "structure_is_from": "the Materials Project"}, {"formula": "Re", "share_of_atoms": 0.02}], "energy_above_that_mixture_meV_per_atom": 30}, "structure": {"cell": {"a": 11.326, "b": 6.567, "c": 8.533, "beta": 92.07}, "sites": [["Cs", "2a", 0, 0, 0], ["Cs", "4i", 0.333, 0, 0.6685], ["Rb", "2c", 0, 0, 0.5], ["Re", "4i", 0.3337, 0, 0.2096], ["O", "4i", 0.1951, 0, 0.3041], ["O", "4i", 0.3489, 0, 0.0049], ["O", "8j", 0.1041, 0.2638, 0.7251]], "relaxed_in": "r²SCAN", "before_relaxation": {"source": "a calculated one from the Alexandria database", "space_group": "P-3m1", "cell": {"a": 6.703, "c": 8.655}, "sites": [["Cs", "1a", 0, 0, 0], ["Cs", "2d", "1/3", "2/3", 0.3275], ["Rb", "1b", 0, 0, 0.5], ["Re", "2d", "1/3", "2/3", 0.7886], ["O", "2d", "1/3", "2/3", 0.9954], ["O", "6i", 0.1877, 0.8123, 0.7122]]}}, "notes_on_the_results": {"notes": ["The crystal's relaxation began in space group P-3m1 with 14 atoms in the primitive cell, and didn't keep that symmetry.", "Against the structure on which the magnetic orders were first compared, the lowest one's relaxation strains the crystal by up to 1.9% and shifts atoms by up to 0.19 Å.", "The band gap is direct, at the zone-boundary point k = (0.5, 0.5, 0). The valence bands are as high at a point near k = (0.11, 0.53, −0.44), to within 0.01 eV. Here k is in the reciprocal axes of the conventional cell.", "Where a spin is spread over several atoms, as here, the gap in r²SCAN was typically about half of HSE06's in our tests."]}, "run_times": {"relaxation_and_ground_state": ["The learned potential PET-MAD, first guess at the structure, which DFT may not use (14 atoms): 10 s on 4 vCPUs (Intel Xeon).", "r²SCAN single point, 7 runs (14 atoms): from 12 s (72 k-points, light settings) to 25 s (72 k-points, spin-polarised, light settings) on 4 vCPUs (Intel Xeon), summing to 2.0 min.", "r²SCAN single point, 15 runs (spin-polarised): from 6 s (28 atoms, 36 k-points, light settings) to 44 s (28 atoms, 72 k-points) on 16 vCPUs, summing to 5.6 min.", "r²SCAN relaxation, 5 runs (spin-polarised): from 15 s (14 atoms, 144 k-points, 5 steps) to 2.3 min (28 atoms, 72 k-points, 9 steps) on 16 vCPUs (Intel Xeon), summing to 5.5 min.", "r²SCAN single point with band energies, 2 runs (14 atoms, 144 k-points, spin-polarised): 46 s (bands at 52 k-points) and 92 s (bands at 75 k-points) on 16 vCPUs (Intel Xeon).", "r²SCAN single point with band energies (14 atoms, 18 k-points, bands at 11 k-points, spin-polarised): 26 s on 4 vCPUs (Intel Xeon).", "r²SCAN+SOC single point with band energies (14 atoms, 18 k-points, bands at 11 k-points): 21 s on 16 vCPUs (Intel Xeon).", "Together these used 3.8 vCPU-hours."]}}